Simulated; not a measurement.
{"formula": "Ti3NbMn", "space_group": "C2/m", "property": "altermagnetism and spin splitting", "method": {"name": "r²SCAN", "program": "dft", "known_error": "Its classing of a given order agreed with a second analysis for all 137 antiferromagnets in our tests, so it is as sure as the calculated order and structure."}, "notes": ["The remaining notes are on the crystal's structure and ground state.", "r²SCAN can give a metal moments that are too large, or that the real one lacks, and can choose the wrong order."], "values": {"is_altermagnet": false, "largest_spin_moment_within_a_sphere_μB": 2.54}, "structure": {"cell": {"a": 12.55, "b": 5.382, "c": 5.054, "beta": 107.11}, "sites": [["Ti", "4i", 0.2021, 0, 0.4326], ["Ti", "8j", 0.1402, 0.2532, 0.8776], ["Nb", "4i", 0.4324, 0, 0.6869], ["Mn", "2a", 0, 0, 0], ["Mn", "2c", 0, 0, 0.5]], "relaxed_in": "r²SCAN", "starting_structure": "a calculated one from the Alexandria database"}, "ground_state": {"method": "r²SCAN", "program": "dft", "energy_above_hull_meV_per_atom": 81, "magnetic_order": "antiferromagnetic"}, "notes_on_the_results": {"notes": ["In the calculated order, spins are parallel out to 5.95 Å, and opposed in all of the Mn1–Mn2 pairs at 6.61 Å and in all of the Mn1–Mn1 pairs at 6.83 Å. An element's sites are numbered as they come in the structure. The real crystal's pattern can be another.", "It isn't an altermagnet, since a translation takes one spin's atoms to the other's, which makes the two spins' bands the same at every k-point. None of the orders that were searched is one."]}}